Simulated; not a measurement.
{"material": "amorphous Al₆₄B₂₁Zr₁₅ oxynitride with 14% N", "nominal_atomic_percent": {"Al": 25.89, "B": 8.5, "N": 8.34, "O": 51.21, "Zr": 6.07}, "how_its_cells_were_made": "The learned potential PET-MAD-S 1.6 cooled 6 melts of about 100 atoms (starting temperature 3500 to 4200 K) at 96 to 120 K/ps, with its pressure corrected to DFT's, to 45% of their starting temperature, and then to 300 K in a few ps. VASP, in r²SCAN+rVV10 without spin, then relaxed each glass's atoms and volume at 0 K. Springs kept the hot anions from pairing. So fast a quench leaves more disorder than a real glass has, and the composition may really crystallise or unmix.", "cell": "Number 2 of 6. One cell's values scatter about the glass's.", "atoms_in_the_cell": {"Al": 26, "B": 9, "N": 9, "O": 51, "Zr": 6}, "structure": {"method": "A learned potential's quench, last relaxed in r²SCAN+rVV10 by our DFT code.", "cubic_cell_side_angstrom": 10.363, "positions_angstrom": {"Al": [[0.91, 5.49, 9.0], [2.12, 9.33, 5.57], [7.19, 5.31, 3.07], [4.61, 6.96, 6.21], [6.28, 5.79, 8.78], [1.03, 10.22, 8.35], [0.83, 9.96, 3.06], [0.38, 8.33, 0.38], [9.29, 2.7, 2.92], [5.57, 0.81, 0.09], [8.18, 0.39, 8.51], [5.73, 9.74, 5.4], [4.32, 4.29, 6.85], [6.31, 2.81, 8.31], [8.36, 8.19, 2.42], [5.35, 4.08, 0.76], [3.27, 9.07, 9.69], [8.14, 2.85, 0.13], [7.18, 4.93, 5.99], [1.74, 7.07, 3.22], [6.91, 8.78, 10.21], [4.03, 1.09, 7.49], [2.15, 6.29, 6.17], [9.27, 0.19, 0.61], [7.45, 7.87, 7.12], [10.28, 5.22, 5.54]], "B": [[2.48, 4.53, 0.98], [3.08, 0.26, 1.6], [10.24, 7.94, 6.66], [1.09, 3.81, 2.85], [6.34, 6.8, 1.12], [6.53, 2.69, 2.46], [0.6, 3.2, 7.51], [7.46, 0.85, 3.91], [3.55, 6.42, 8.59]], "N": [[3.71, 5.43, 5.53], [6.56, 8.11, 1.79], [2.33, 4.33, 2.42], [5.92, 5.6, 1.72], [4.72, 5.99, 7.86], [0.61, 9.16, 6.74], [6.45, 1.42, 3.16], [4.65, 9.62, 3.93], [4.27, 0.98, 1.38]], "O": [[7.31, 10.02, 4.62], [2.3, 0.68, 2.66], [8.72, 4.68, 5.28], [2.34, 5.89, 8.03], [3.46, 2.91, 4.43], [10.24, 6.74, 9.71], [5.18, 1.64, 8.92], [8.46, 0.61, 6.83], [9.46, 9.13, 3.44], [6.5, 2.58, 0.92], [3.67, 4.34, 0.36], [7.38, 6.1, 7.4], [3.05, 7.87, 6.17], [3.47, 2.8, 7.12], [8.54, 6.41, 2.65], [0.77, 0.49, 4.68], [3.5, 6.83, 2.99], [9.14, 1.87, 1.27], [6.27, 5.47, 4.57], [1.43, 8.87, 9.47], [0.93, 3.94, 6.29], [2.96, 9.29, 1.14], [2.96, 0.49, 5.93], [10.23, 4.14, 2.26], [6.05, 4.2, 9.42], [0.17, 3.97, 8.5], [0.76, 7.23, 1.79], [7.67, 3.58, 2.83], [6.62, 6.93, 10.09], [8.51, 4.52, 0.16], [0.33, 6.61, 6.74], [9.81, 0.24, 9.25], [8.92, 8.07, 6.2], [8.86, 8.6, 0.7], [0.85, 1.85, 7.38], [7.51, 8.96, 8.48], [0.4, 9.97, 1.34], [3.55, 7.31, 9.58], [7.87, 2.21, 8.85], [0.71, 2.88, 3.81], [1.75, 8.67, 3.93], [5.97, 8.1, 6.13], [5.44, 0.56, 6.58], [6.1, 3.74, 6.79], [5.22, 3.37, 2.63], [5.14, 9.41, 10.07], [7.4, 0.21, 0.03], [1.38, 4.94, 0.25], [1.17, 6.01, 4.55], [8.74, 1.4, 4.02], [2.91, 0.1, 8.52]], "Zr": [[9.75, 5.69, 1.04], [4.37, 1.34, 3.41], [9.35, 10.12, 5.4], [4.06, 4.84, 3.56], [4.56, 8.52, 2.34], [1.88, 2.15, 5.47]]}}, "density": {"method": "The volume that VASP's r²SCAN+rVV10 gave after the learned potential's quench.", "known_error": "It was 4% from the measured density (root mean square) in 45 oxide glasses and dense films.", "g_per_cm3": 3.41}, "thermal_conductivity": {"method": "Calculated by the harmonic theory of Allen and Feldman, in r²SCAN+rVV10 without spin, by our plane-wave PAW DFT code. That relaxed the cell's atoms again at its volume, to 0.003 eV/Å, and found its force constants by perturbation theory, at 500 eV and Γ. They were interpolated to 4×4×4 wavevectors, with the long-ranged forces of the Born charges. A mode's diffusivity sums its couplings to the others by the heat flux, and we gave that sum's delta function a Gaussian's standard deviation of 1.6 meV, which is four spacings of the lower half of the modes. The modes have Bose–Einstein statistics, and the structure is frozen at every temperature. Anharmonicity, the long free paths of sound waves, any electrons' heat and a film's interfaces are left out.", "known_error": "It usually reads low, and it failed its check on films. For about 55 bulk oxide glasses at room temperature, it gave a median 0.8 of the measured value, and 0.65 to 1.1 for eight in ten. About a quarter of those were measured as diffusivities, which we multiplied by our own heat capacities. For 19 oxide and nitride films the median was 0.8 too, but that range was 0.5 to 1.6, and it predicted the changes between one laboratory's films no better than assuming none. In–Zn and In–Ga–Zn oxides read 0.45 to 0.75, and no oxide of Hf or Zr could be checked. Other temperatures are nearly unchecked, and the cold values can be much lower still, as Si₃N₄'s was at 100 K.", "at_300_k_w_per_m_k": 1.1, "along_x_y_and_z_at_300_k_w_per_m_k": [1.15, 1.14, 1.01], "by_temperature_w_per_m_k": {"100 K": 0.453, "150 K": 0.692, "200 K": 0.871, "250 K": 1.0, "300 K": 1.1, "400 K": 1.22, "500 K": 1.3, "600 K": 1.34}}, "dielectric_response": {"method": "Perturbation theory in r²SCAN+rVV10 by our DFT code, on a shifted 2×2×2 mesh, with the ions' part from the harmonic modes at Γ. One soft mode can dominate that part in a cell.", "known_error": "These weren't themselves checked against measurements. In 356 oxide cells both constants were a median 2% above those of a method in VASP, whose static constant erred by about 25% against measured oxides. That one was 1.6 to 1.8 times too high for five of nine films with much La or Zr, and only 0.4 to 0.6 of the four highest measured constants, those of Nb₂O₅, SrTa₂O₆, LaLuO₃ and a bismuth borate.", "electronic_dielectric_constant": 3.27, "static_dielectric_constant": 9.92, "mean_born_charges_e": {"Al": 2.87, "B": 2.07, "N": -2.22, "O": -1.96, "Zr": 4.42}}, "run_times": ["r²SCAN+rVV10 relaxation, perturbation theory with a field and Allen–Feldman sums in our DFT code (101 atoms): 359 s on 16 vCPUs (AMD EPYC)."]}